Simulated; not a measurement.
{"step": "H2* → 2 H*", "covered_by": "Br*, 7 in the cell, or 6.2 a nm²", "face": "Mo(110)", "about": "Part of a network of reactions for the thermal atomic layer deposition of Mo on itself. The slab was cut from the crystal at rev-vdW-DF2's lattice (a = 3.149 Å), and is 6.7 Å thick, with its lowest 50% of atoms held. In rev-vdW-DF2's tests of this slab with Cl, CO and an adatom, a finer k-mesh than the energies' moved an energy of adsorption by up to 0.03 eV (1.5%), a wider cell (where the site was the same) by 0.02 eV (0.8%), and more held layers by 0.02 eV (0.9%), where the percentages are of those energies' mean size. ", "method": "Plane-wave PAW DFT in our DFT code. rev-vdW-DF2 made the structures and vibrations, from starts that learned potentials proposed, and r²SCAN+rVV10, optB88-vdW and RPBE are single points on those structures. optB88-vdW is close kin to rev-vdW-DF2, so their agreement shows little. RPBE has no dispersion, so it binds large fragments too weakly, to the slab and to each other. A star marks what is adsorbed. Energies are electronic, with no zero-point energy unless they say so. PET-MAD ran with D3 dispersion. The slab is Mo64, with its lowest 32 atoms held, in a cell of 1.12 nm² by 22.5 Å, with a dipole correction. Its k-mesh is 2×2 shifted for structures and 3×3 for energies, which are extrapolated from a Gaussian smearing of 0.2 eV. Each energy had a search for lower electronic states. rev-vdW-DF2's also tested for a magnet, and the other methods have spin only where it found one. In a bond or a structure the slab's atoms are marked (s) and the layer's (l), and z is from the slab's highest atom under the layer alone. Atoms count as bonded within 1.22 times the sum of their covalent radii plus 0.1 Å, and hollows of different stacking aren't told apart. Wavenumbers are with the slab held still, so by the reduced mass the stretch of a bond to one of its atoms is too low, by up to about half where that atom is much the lighter. The layer is held still too, so the stretch of a heavy atom's bond to one of its light atoms can be several times too low. The layer's copies are spectators, and whatever the equation names is added to them. Every structure has that same count, which stay whole on the slab but are arranged anew, and its energy is taken against the layer alone, as its own search arranged it, which needn't be the lowest way. What is added can squeeze the spectators into the rest of a small cell, which can cost more than on a wide face at this coverage. Only a metal atom that is added, bare or in a complex, may bond to spectators, and not if one of its ligands is their like. Any other bond to one counts as another species, and so as another step. Whether such a layer would form, or last at a process's temperature, isn't tested here. Each reactant and product is at its lowest found, in a cell of its own with the whole layer. But H2* was sought by landing the free molecule, so a lower form may lie behind a barrier. A path may pass through such a form, and the values still count from the given one.", "the_layer_alone_in_rev-vdW-DF2": {"copies_by_their_bonds": {"Br to 3 Mo": 6, "Br to 4 Mo": 1}}, "search": "The learned potential PET-MAD began 18 scans and 40 guesses with the bonds half made, tried tops in 112 further arrangements of the spectators, and refined the lowest. DFT tried 2 of its lowest paths, and a lower one may exist. Moves between sites, of the spectators too, are taken to be faster than the step.", "known_errors": ["Against 15 barriers of small molecules on Ru, Rh, Ir and NiAl, derived from measurements (three are those of functionals that match molecular beams, one of them RPBE), the mean absolute error was 0.41 eV (46% of the mean size) in rev-vdW-DF2, 0.50 (55%) in r²SCAN+rVV10, 0.35 (39%) in optB88-vdW and 0.16 (18%) in RPBE. On average rev-vdW-DF2 put the 7 from the gas 0.56 eV (77%) too low, the 5 splittings on the surface 0.29 eV (31%) too low and the 3 recombinations 0.28 eV (22%) too high. In rev-vdW-DF2, 29 differences between them of over 0.2 eV (0.87 on average) were 58% off, and 86% had the right sign. So rev-vdW-DF2 missed our pass mark (0.2 eV and 25%, with differences under 50% off and 85% right in sign). RPBE met it. Trends between faces are barely tested. No measured case had a halogen, a precursor or a large ligand, or was on Mo or a silicide.", "That check is of clean faces. Among spectators only two values were checked, water's binding among O on Ru and CO's barrier to burning among O on Rh (with 0.44 of a layer, against the measured 0.5), and the mean absolute error was 0.18 eV (20% of the mean size) in rev-vdW-DF2, 0.33 (37%) in r²SCAN+rVV10, 0.18 (21%) in optB88-vdW and 0.27 (30%) in RPBE. These are too few for a pass.", "A lower arrangement may exist. A fragment that is no step's reactant has seldom had such a start.", "Of 161 random states and tops on covered faces, a search twice as long from another seed found one lower by over 0.1 eV for 29 (18%), by 1.12 eV at most, and only a higher one for 25. It found one for 1 of the 2 that had none.", "In 14 random cases with no spin in the narrower cells, VASP's r²SCAN+rVV10 gave the saddles' heights over their two ends within 0.008 eV of this program's on average (1.0% of their mean size), and 0.04 eV at worst."], "outcome": "The top is a saddle that was converged on DFT's forces, with a negative curvature along its mode. DFT relaxations from its two sides gave the structures before and after it. Those could stop at 0.05 eV/Å, so either may be a shelf and no true minimum.", "top_above_the_reactants_eV": {"covered": {"rev-vdW-DF2": 0.06, "r²SCAN+rVV10": 0.05, "optB88-vdW": 0.09, "RPBE": 0.08, "range": "0.04 eV, of values near zero (0.04 eV without RPBE)"}, "clean": {"rev-vdW-DF2": 0.07, "r²SCAN+rVV10": 0.05, "optB88-vdW": 0.09, "RPBE": 0.07}}, "top_above_the_free_molecule_eV": {"covered": {"rev-vdW-DF2": -0.26, "r²SCAN+rVV10": -0.36, "optB88-vdW": -0.18, "RPBE": 0.01, "range": "0.37 eV, 183% of their mean size (0.18 eV without RPBE)", "signs": "too near zero to tell"}, "clean": {"rev-vdW-DF2": -0.33, "r²SCAN+rVV10": -0.45, "optB88-vdW": -0.27, "RPBE": -0.14}}, "top_above_the_products_eV": {"covered": {"rev-vdW-DF2": 1.0, "r²SCAN+rVV10": 1.16, "optB88-vdW": 0.98, "RPBE": 0.97, "range": "0.19 eV, 18% of their mean size (0.18 eV without RPBE)"}, "clean": {"rev-vdW-DF2": 1.08, "r²SCAN+rVV10": 1.18, "optB88-vdW": 1.08, "RPBE": 1.02}}, "reaction_energy_eV": {"covered": {"rev-vdW-DF2": -0.94, "r²SCAN+rVV10": -1.12, "optB88-vdW": -0.89, "RPBE": -0.89, "range": "0.23 eV, 24% of their mean size (0.23 eV without RPBE)", "signs": "agree"}, "clean": {"rev-vdW-DF2": -1.01, "r²SCAN+rVV10": -1.13, "optB88-vdW": -0.99, "RPBE": -0.95}}, "rise_of_the_top_from_the_clean_face_eV": {"rev-vdW-DF2": 0.08, "r²SCAN+rVV10": 0.09, "optB88-vdW": 0.08, "RPBE": 0.15, "range": "0.07 eV, of values near zero (0.01 eV without RPBE)", "signs": "agree"}, "entrance": "PET-MAD pressed the molecule through the layer onto the slab and lifted it off in several ways, and DFT relaxed only the highest point of the lowest one or two, with the height of its centre held and springs that keep its bonds from stretching far, which can raise it. A point whose layer then moved by over 0.8 Å is passed over, so the easiest way in may be lower. It lay 2.7 Å from the slab, and at -0.04 eV against the free molecule in rev-vdW-DF2. So no clear barrier over the gas was seen, but the potential may hide one further in.", "rates": {"about": "By transition-state theory, at kT/h over the highest in free energy of the top and the two sides, with no tunnelling, diffusion or count of equivalent paths. Where two fragments meet, a constant is per site, and is to be multiplied by both coverages. The adsorbate's atoms vibrate harmonically on a rigid slab, with imaginary modes and those under 50 cm⁻¹ raised to that, which understates the entropy of what is loosely bound. They leave out the layer's own vibrations and the entropy of its arrangements.", "°C": [200, 300, 400], "forward": {"rev-vdW-DF2_zero_point_change_to_the_top_eV": -0.08, "rev-vdW-DF2_prefactor_over_the_top_at_300_°C_per_s": "4.9e+12", "log10_rate_constant_per_s": {"rev-vdW-DF2": [12.9, 12.9, 12.9], "r²SCAN+rVV10": [13.0, 13.0, 13.0], "optB88-vdW": [12.6, 12.6, 12.7], "RPBE": [12.7, 12.7, 12.7], "range": [0.4, 0.4, 0.3], "range_without_RPBE": [0.4, 0.4, 0.3]}}, "backward": {"rev-vdW-DF2_zero_point_change_to_the_top_eV": -0.09, "rev-vdW-DF2_prefactor_over_the_top_at_300_°C_per_s": "3.3e+13", "log10_rate_constant_per_s": {"rev-vdW-DF2": [3.7, 5.5, 6.8], "r²SCAN+rVV10": [1.9, 4.1, 5.6], "optB88-vdW": [3.9, 5.7, 7.0], "RPBE": [4.0, 5.8, 7.1], "range": [2.1, 1.7, 1.5], "range_without_RPBE": [2.0, 1.6, 1.4]}}, "from_the_gas": {"about": "Of an ideal gas that is trapped at every collision, and then either leaves or takes this step, on 15 sites a nm². It assumes a free way to where the path begins, which may be a ready hole in the layer, so the real chance may be orders of magnitude lower.", "collisions_per_site_and_s_at_10_Pa": [57000.0, 52000.0, 48000.0], "log10_chance_per_collision_if_the_way_in_is_free": {"rev-vdW-DF2": [0.0, 0.0, -0.1], "r²SCAN+rVV10": [0.0, 0.0, 0.0], "optB88-vdW": [-0.1, -0.2, -0.3], "RPBE": [-1.5, -1.5, -1.4], "range": [1.5, 1.5, 1.4], "range_without_RPBE": [0.1, 0.2, 0.3]}}}, "in_rev-vdW-DF2": {"apart": {"H2*": "H to 1 Mo (×2)", "H*": "H to 3 Mo"}, "along_the_path": {"before": {"eV_against_the_top_on_the_structures_mesh": -0.06, "parting_H1–H2_Å": 0.86, "bonded": "H to 1 Mo (×2)"}, "top": {"eV_against_the_top_on_the_structures_mesh": 0.0, "parting_H1–H2_Å": 1.12, "bonded": "H to 1 Mo (×2)"}, "after": {"eV_against_the_top_on_the_structures_mesh": -0.75, "parting_H1–H2_Å": 2.98, "bonded": "H to 3 Mo (×2)"}}, "at_the_top": {"bonds_to_the_slab_Å": {"H1–Mo(s)": [1.81], "H2–Mo(s)": [1.79]}, "bader_charge_e": -0.35, "bader_charges_e": {"H1": -0.17, "H2": -0.18}, "work_function_eV": {"the_layer_alone": 4.38, "with_it": 4.4}, "wavenumbers_cm-1": "817i 284 332 546 1596 1702", "to_the_nearest_spectators_Å": ["H2–Br(l) 3.22", "H1–Br(l) 3.32", "H1–Br(l) 3.40"], "structure_Å": "H1 0.00 0.00 1.35; H2 -1.08 0.01 1.65; Mo(s) -1.04 -0.01 -0.14; Br(l) -3.70 1.84 2.01; Br(l) 3.18 0.69 2.02; Br(l) -0.30 3.31 2.05"}}, "doubts": ["Some of these results are doubtful; see the notes after them."], "notes_on_the_results": {"doubts": ["On PET-MAD 17 of 40 starts of H2* on the clean face broke up, so it may split as it lands. Its state is only the lowest that stayed whole."]}, "run_times": ["a search for a fragment's layers with the learned potential PET-MAD (78 atoms): 1,186 s on 16 vCPUs (AMD EPYC).", "anneals by molecular dynamics, and relaxations with a learned potential, and not DFT (71 atoms): 87 s on one shared H100.", "relaxations with a learned potential, and not DFT (71 atoms): 1 s on one shared H100.", "rev-vdW-DF2 relaxation of a slab in our DFT code, 5 runs (71 atoms): 37 to 54 s each on 16 vCPUs (AMD EPYC).", "rev-vdW-DF2 single point on a slab in our DFT code, with a search for lower electronic states, 3 runs (71 to 73 atoms): 21 to 355 s each on 16 vCPUs (AMD EPYC, Intel Xeon).", "a search for a fragment's poses with the learned potential PET-MAD (66 atoms): 113 s on 16 vCPUs (AMD EPYC).", "a search for a step's saddles with the learned potential PET-MAD, 2 runs (66 to 73 atoms): 154 to 1,183 s each on 16 vCPUs (AMD EPYC).", "a search for a fragment's poses among spectators with the learned potential PET-MAD (73 atoms): 394 s on 16 vCPUs (AMD EPYC).", "rev-vdW-DF2 search for a saddle and its ends in our DFT code, with the learned potential PET-MAD choosing the steps (73 atoms): 552 s on 16 vCPUs (AMD EPYC).", "r²SCAN+rVV10 single point on a slab in our DFT code, with a search for lower electronic states, 2 runs (71 to 73 atoms): 137 to 138 s each on 16 vCPUs (AMD EPYC, Intel Xeon).", "optB88-vdW single point on a slab in our DFT code, with a search for lower electronic states, 2 runs (71 to 73 atoms): 43 to 52 s each on 16 vCPUs (AMD EPYC).", "RPBE single point on a slab in our DFT code, with a search for lower electronic states, 2 runs (71 to 73 atoms): 32 to 53 s each on 16 vCPUs (AMD EPYC, Intel Xeon).", "rev-vdW-DF2 force constants of an adsorbate by finite differences in our DFT code (73 atoms): 124 s on 16 vCPUs (AMD EPYC)."]}